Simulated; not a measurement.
{"formula": "BaLu2O4", "space_group": "Pnma", "property": "point defect", "of": {"defect": "interstitial O"}, "method": {"name": "r²SCAN supercell at one k-point, searched from several starting structures in PBEsol, corrected for its size, and set against HSE06's band edges", "program": "VASP 6.6.1, with our DFT code for the band edges and the permittivity, and pydefect 0.10.1 for the correction"}, "notes": ["Charges from 0 to −2 were calculated, in a supercell of 84 atoms whose images lie 10.1 Å apart. There, at one mean-value k-point, away from Γ, VASP relaxed 29 defect structures with PBEsol, and then, with r²SCAN, the best at each charge that the defect held. A relaxation stops, often at its first step in the second functional, once it is predicted to gain under 4 meV more in the first or 8 meV in the second, and that gain is counted. One that runs out of steps may have up to 50 meV left. The size correction (after Kumagai and Oba) uses a static permittivity of 16.3 to 18.8 by axis.", "Each charge's spin was chosen at a k-point that splits degenerate levels, and in PBEsol unless another came close there, so a higher one may be the true one. Only its likeliest places were calculated, so a lower one may have been missed. Only the nearest neighbours are listed, so longer bonds may be left out.", "The remaining notes are on the crystal's structure and ground state.", "The gap in r²SCAN is typically 20 to 30% too narrow, by our tests."], "caution": "Some of these results are doubtful; see the notes after them.", "values": {"stable_charges": null, "transition_levels": null, "formation_energy_with_fermi_level_at_valence_band_top_eV": null, "formation_energy_with_fermi_level_in_mid_gap_eV": null}, "structure": {"cell": {"a": 10.299, "b": 3.379, "c": 11.93}, "sites": [["Ba", "4c", 0.2463, 0.25, 0.1499], ["Lu", "4c", 0.0724, 0.25, 0.3897], ["Lu", "4c", 0.0782, 0.25, 0.8921], ["O", "4c", 0.07, 0.25, 0.5738], ["O", "4c", 0.2908, 0.25, 0.8461], ["O", "4c", 0.3866, 0.25, 0.5179], ["O", "4c", 0.4804, 0.25, 0.2825]], "relaxed_in": "r²SCAN", "starting_structure": "a calculated one from the Materials Project"}, "ground_state": {"method": "r²SCAN", "program": "our DFT code", "energy_above_hull_meV_per_atom": 0, "magnetic_order": "none"}, "notes_on_the_results": {"notes": ["The band edges are HSE06's, by our DFT code, 4.7 eV apart. Aligned by the mean electrostatic potential, HSE06's valence-band top lies 0.92 eV below r²SCAN's, and its conduction-band bottom 0.28 eV above r²SCAN's, whose gap is 3.50 eV with the supercell's settings. Unless it is said below, a deep level stays put while those edges move, so its depth changes by that edge's shift.", "The defect's levels aren't settled, since r²SCAN puts Lu's 4f levels so high that they make much of the valence-band top, and would take a hole that belongs elsewhere.", "What follows is what came out all the same, and none of it is settled. As the Fermi level rises through the gap, the defect's charge goes from 0 to −1, then −2. (0/−1) lies 2.53 eV above the valence-band top and 2.17 eV below the conduction-band bottom. (−1/−2) lies 2.56 eV above the valence-band top and 2.13 eV below the conduction-band bottom.", "At a charge of −2, it has 3 Lu at 2.29 Å, 3 O at 2.43 to 2.53 Å and 2 Ba at 2.53 Å, and one O atom has moved 1.0 Å away from it. At a charge of −1, with one unpaired electron and 88% of the atoms' spin on two O, it has 1 O at 1.97 Å and 3 Lu at 2.22 to 2.25 Å. At a charge of 0, it has 1 O at 1.49 Å.", "Formation energy, not settled: 1.76 eV with the Fermi level in mid-gap (1.76 eV at the valence-band top and −2.54 eV at the conduction-band bottom), under the conditions of growth that favour the defect most, with a chemical potential, counted from the element at 0 K, of −1.10 eV for O, in equilibrium with O₂ gas at 1000 K and 1 bar. Under the conditions that favour it least, it costs 4.63 eV more. Where the energy is below zero, the defect would form until it had moved the Fermi level.", "At a charge of −1 the defect can capture a hole from the valence-band top, which frees 2.53 eV. Its luminescence isn't settled, since its levels aren't, so these numbers are only for information. The atoms then move, by 3.8 amu^½ Å in mass-weighted distance, and give 1.86 eV to phonons, so the emission peaks at 0.67 eV. Of that relaxation, 0.27 eV is the correction for the cell's size, mostly for the ions' polarisation beyond it. The motion and its forces are only those within the cell. By the forces that set off that motion, the phonons' mean energy is 31 meV, and so the Huang–Rhys factor is 59. That makes the band 0.57 eV wide at half its height in the cold, and 0.77 eV at 300 K. The two states' parabolas cross 0.06 eV up, which is the classical barrier to capture without light. Any error in HSE06's gap passes into these energies.", "No run was made at a positive charge, since the search stops where PBEsol shows no level of the defect's own for more holes, so such a state isn't ruled out.", "The remaining notes are on the crystal's structure and ground state.", "Learned potentials relaxed some other structures of this formula and put them higher, and DFT didn't calculate them, so one may still be lower."], "on_the_method": {"known_error": "This sort of defect wasn't checked systematically, but donors' levels deeper than 0.1 eV were 0.4 eV from measured ones on average, and anion vacancies' 0.6 eV; formation energies were 0.5 eV off for Schottky and Frenkel pairs, nearly all in halides, and a like calculation of neutral oxygen vacancies was 0.8 eV off."}}, "run_times": {"this_property": ["Our DFT code, r²SCAN single point (28 atoms, 24 k-points): 40 s on 4 vCPUs (Intel Xeon Platinum 8259CL).", "Our DFT code, HSE06 single point with band energies (28 atoms, 12 k-points, bands at 3 k-points): 2.3 min on 16 vCPUs (AMD EPYC).", "Our DFT code, r²SCAN single point with band energies (28 atoms, 48 k-points, bands at 4 k-points): 24 s on 4 vCPUs (AMD EPYC 9R45).", "Our DFT code, r²SCAN DFPT Γ-point phonons, permittivity and Born charges with their ground state (28 atoms, 24 k-points, further k-points of its own for the field's response): 7 s on one H100 GPU.", "pydefect, finite-size charge corrections, 17 runs: 2 to 4 s each on 4 vCPUs (Intel Xeon), summing to 42 s.", "Its runs, timed or not, include those on the perfect crystal, and any on an element, but not those behind its hull of competing phases."]}}